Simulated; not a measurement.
{"formula": "Sc6Pd5Ag", "space_group": "Immm", "property": "orbital make-up of the electronic states", "method": {"name": "r²SCAN, with Löwdin's projections of the states", "program": "our DFT code", "known_error": "In our tests on 61 crystals, our DFT code and VASP agreed within 0.05 eV on a centre and 1 point on a share nine times in ten, but another choice of orbitals often changes a share by 10 to 60% of itself, and typically moves a centre by 0.1 eV, or by 0.3 for an early metal's d and 0.7 for a metal's p."}, "notes": ["Our DFT code projects the states on free atoms' orbitals, made orthogonal by Löwdin's method, and our own script averages over energy, so counts and shares are approximate.", "A shell's centre is the mean energy of the middle 80% of its filled states, over all its element's atoms, and its marks are the means around their 10% and 90% points. Its count includes its share of the bonds, so a formally empty shell has one too.", "Energies are from the Fermi level, and states are counted down to −12 eV, or −17 for Sc 3d. A shell may have gaps between its marks, so its centre is a mean and needn't be a level. Weight in a distant band can pull a mark far out, and the centre too.", "Densities of states are of both spins, and are converged to about 5%, except beside narrow peaks and in dips. Those at the Fermi level are averaged over about 0.1 eV, so beside a steep edge they take in its tail.", "The rest of the states lies in shells that aren't named, such as most elements' outer s, or in no orbital, as between the atoms. Most metals' empty p shells aren't projected on, so their neighbours' counts and shares take in part of that weight.", "The d shell of Sc is wide enough to take in part of the neighbours' states, so its weight in the filled states and at the Fermi level can be too high."], "values": {"filled_shells": {"Sc 3d": {"electrons_per_atom": 1.8, "centre_eV": -2.32, "lower_mark_eV": -4.7, "upper_mark_eV": -0.3}, "Pd 4d": {"electrons_per_atom": 9.3, "centre_eV": -3.68, "lower_mark_eV": -4.5, "upper_mark_eV": -2.6}, "Ag 4d": {"electrons_per_atom": 9.7, "centre_eV": -5.67, "lower_mark_eV": -5.8, "upper_mark_eV": -4.7}}, "states_at_the_fermi_level_per_eV_per_atom": 0.66, "mean_states_per_eV_per_atom_in_ranges_from_the_fermi_level": {"−1.5 to 0 eV": 0.5, "−0.3 to 0 eV": 0.59, "0 to 0.3 eV": 0.75, "0 to 1.5 eV": 1.16}, "shares_at_the_fermi_level_percent": {"Sc 3d": 57, "Pd 4d": 12, "Ag 4d": 1, "the rest": 30}, "states_at_the_fermi_level_per_eV_per_atom_of_its_element": {"Sc 3d": 0.76, "Pd 4d": 0.2, "Ag 4d": 0.076}}, "structure": {"cell": {"a": 4.68, "b": 6.654, "c": 14.013}, "sites": [["Sc", "4g", 0, 0.2432, 0], ["Sc", "8l", 0, 0.2533, 0.3307], ["Pd", "2b", 0, 0.5, 0.5], ["Pd", "4i", 0, 0, 0.1678], ["Pd", "4j", 0.5, 0, 0.3361], ["Ag", "2c", 0.5, 0.5, 0]], "relaxed_in": "r²SCAN", "starting_structure": "a calculated one from the Alexandria database"}, "ground_state": {"method": "r²SCAN", "program": "our DFT code", "energy_above_hull_meV_per_atom": 5, "magnetic_order": "none"}, "notes_on_the_results": {"notes": ["Within 1.5 eV of the Fermi level the density of states, per eV and atom and averaged over about 0.1 eV, is highest (1.96) at +1.00 eV. It stays above half of that from +0.53 to +1.23 eV. Within 1.5 eV of the Fermi level it is lowest (0.38) at the lower end of that range."]}, "run_times": {"this_property": ["Our DFT code, r²SCAN single point with density of states (12 atoms, 8×8×8 k-mesh, 15×15×15 k-mesh for the density of states): 65 s on 16 vCPUs (AMD EPYC)."]}}